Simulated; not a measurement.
{"formula": "CuSbS2", "space_group": "Pnma", "property": "an insulator's quasiparticle gap, as photoemission measures it", "method": {"name": "G₀W₀, starting from the crystal as relaxed in r²SCAN+rVV10", "program": "dft", "settings": {"start": "r²SCAN"}, "as_run": ["G₀W₀ from r²SCAN, by the DFT code, on the structure that r²SCAN+rVV10 relaxed in the DFT code, with the screening's full dependence on frequency and without spin–orbit coupling or phonons."], "by_quantity": ["band gap, least direct gap: G₀W₀ from r²SCAN"], "in_general": "One step of many-body perturbation theory corrects a starting functional's band edges for screened exchange and correlation. Excitons, phonons and spin–orbit coupling, which usually lower absorption edges, are left out. Started from r²SCAN it averaged 0.1 eV above 24 simple solids' measured gaps, and started from HSE06 0.3, scattering by 0.2. Those tests extrapolated the basis, where this calculation takes the DFT code's correction for it, and their errors needn't hold where compact d or f levels form a band edge. The DFT code calculates the quasiparticle levels. Our own scripts extrapolate them in k-points, apply the DFT code's correction for the incomplete basis, interpolate the corrections onto the crystal's denser bands, and for heavy atoms may estimate spin–orbit coupling from its effect in r²SCAN."}, "notes": ["G₀W₀ from r²SCAN, by the DFT code, on the structure that r²SCAN+rVV10 relaxed in the DFT code, with the screening's full dependence on frequency and without spin–orbit coupling or phonons."], "caution": "Some of these results are doubtful; see the notes after them.", "values": {"band_gap_by_G₀W₀_from_r²SCAN_in_eV": 1.6, "least_direct_gap_by_G₀W₀_from_r²SCAN_in_eV": 1.62, "excess_of_the_least_direct_gap_over_the_band_gap_by_G₀W₀_from_r²SCAN_in_eV": 0.02}, "structure": {"cell": {"a": 6.045, "b": 3.772, "c": 14.409}, "sites": [["Cu", "4c", 0.2458, 0.25, 0.1736], ["Sb", "4c", 0.2738, 0.25, 0.9364], ["S", "4c", 0.1216, 0.25, 0.3224], ["S", "4c", 0.378, 0.25, 0.5986]], "relaxed_in": "r²SCAN+rVV10", "starting_structure": "a measured one from the Crystallography Open Database"}, "notes_on_the_results": {"notes": ["Band gap by G₀W₀: 1.60 eV, indirect, from Γ to a point near k = (0.15, 0, 0). At their nearest, the two edges' k-points lie 0.15 Å⁻¹ apart. The least direct gap is 1.62 eV, at a point near k = (0.15, 0, 0). Other k-points, in another valley or along a flat band, lie so near an edge in energy that whether the gap is direct is too close to tell. Taken at face value, the conduction band is 0.01 eV higher at a point near k = (0.49, 0.47, 0.47) than at a point near k = (0.15, 0, 0). In r²SCAN+rVV10 the conduction-band bottom is at a point near k = (0.49, 0.47, 0.47), where G₀W₀'s band is too near its own bottom to tell which is lower. Here k is in the reciprocal axes of the conventional cell.", "In r²SCAN without rVV10, G₀W₀'s two edge states lie 1.03 eV apart. With bare exact exchange in place of r²SCAN's exchange and correlation they would lie 9.3 eV apart, so screening takes back 7.8 eV. The quasiparticles' weights Z are 0.70 at the top and 0.78 at the bottom.", "Convergence: 18 k-points, with the screening and the empty bands cut off at 100 eV, give an unconverged 1.12 eV between the final edge states. Extrapolating the mesh, from 8 and 18 points, changes that by +0.04 eV. The DFT code's own correction for the incomplete basis, taken from two further runs on that finer mesh, one without it and one with it and with the program's own choice of bands and screening cutoff, changes those states' separation by +0.44 eV. An edge lies between the mesh's points, where the correction is interpolated. The numerical error is about ±0.25 eV, mostly from the basis. That error's share from the basis isn't measured for this crystal, but is taken as 40% of the correction, and at least 0.25 eV.", "The compact d levels of Cu converge very slowly with the basis in GW, so where they form a band edge, the gap rests on the DFT code's correction for that basis, and may be off by a few tenths of an eV. Spin–orbit coupling changes r²SCAN's gap by under 0.02 eV."], "on_the_method": {"caveats": ["The compact d levels of Cu converge very slowly with the basis in GW, so where they form a band edge, the gap rests on the DFT code's correction for that basis, and may be off by a few tenths of an eV.", "An edge lies between the mesh's points, where the correction is interpolated. The numerical error is about ±0.25 eV, mostly from the basis. That error's share from the basis isn't measured for this crystal, but is taken as 40% of the correction, and at least 0.25 eV."], "uncertainty_of_the_calculation": {"band gap": "0.25 eV"}}}, "run_times": {"this_calculation": ["G₀W₀@r²SCAN quasiparticle energies with their ground state (16 atoms, 8 k-points, 838 bands, 100 eV screening cutoff): 3.9 min on 4 vCPUs (AMD EPYC).", "G₀W₀@r²SCAN quasiparticle energies with their ground state (16 atoms, 18 k-points, 838 bands, 100 eV screening cutoff): 4.2 min on 16 vCPUs (AMD EPYC).", "G₀W₀@r²SCAN quasiparticle energies without the basis correction, with their ground state (16 atoms, 18 k-points, 838 bands, 100 eV screening cutoff): 2.2 min on 4 vCPUs (Intel Xeon).", "G₀W₀@r²SCAN quasiparticle energies with the basis correction, with their ground state (16 atoms, 18 k-points, 524 bands, 100 eV screening cutoff): 97 s on 4 vCPUs (Intel Xeon).", "r²SCAN+rVV10 single point with band energies, 2 runs (16 atoms, 30 k-points): 11 s (bands at 3 k-points) and 12 s (bands at 7 k-points) on 4 vCPUs (AMD EPYC).", "r²SCAN single point, 2 runs (16 atoms): 7 s (30 k-points) and 17 s (120 k-points) on 4 vCPUs (AMD EPYC).", "r²SCAN single point with band energies (16 atoms, 30 k-points, bands at 56 k-points): 15 s on 16 vCPUs (Intel Xeon).", "r²SCAN single point with band energies, 5 runs (16 atoms, 30 k-points): from 9 s (bands at 3 k-points) to 15 s (bands at 29 k-points) on 4 vCPUs (AMD EPYC), summing to 63 s.", "r²SCAN+SOC single point with band energies (16 atoms, 30 k-points, with a search for the band edges over many further k-points): 7.5 min on 16 vCPUs (AMD EPYC).", "Together these used 3.8 vCPU-hours."]}}